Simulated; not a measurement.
{"formula": "Sr2Ge2Sb", "space_group": "P4/mbm", "property": "plasma frequency and Fermi velocity", "method": {"name": "r²SCAN+rVV10", "program": "The DFT code and BoltzTraP2 26.3.1", "known_error": "In our tests on 28 metals, its plasma frequencies missed the measured ones by 13% in the median and were mostly too high, most of all in the magnets Fe and FeSn, at 1.7 and 2.6 times the measured."}, "notes": ["BoltzTraP2 interpolated the bands from 512 irreducible k-points. The sums over the Fermi surface are at 300 K, without spin–orbit coupling. The plasma frequency is Drude's, unscreened. All electrons are taken to have one mean free path λ, which isn't calculated. Correlations that make electrons heavier are left out."], "structure": {"cell": {"a": 7.734, "c": 4.617}, "sites": [["Sr", "4g", 0.1806, 0.6806, 0], ["Ge", "4h", 0.3854, 0.8854, 0.5], ["Sb", "2b", 0, 0, 0.5]], "relaxed_in": "r²SCAN+rVV10", "starting_structure": "a calculated one from the Alexandria database"}, "values": {"plasma_frequency_eV": 3.48, "rms_fermi_velocity_1e5_m_per_s": 7.19, "resistivity_times_mean_free_path_1e-16_ohm_m2": 30.2, "lowest_plasma_frequency_eV": 3.31, "highest_plasma_frequency_eV": 3.8, "resistivity_times_mean_free_path_along_best_axis_1e-16_ohm_m2": 22.1, "resistivity_times_mean_free_path_along_worst_axis_1e-16_ohm_m2": 37.1}, "ground_state": {"method": "r²SCAN+rVV10", "program": "dft", "energy_above_hull_meV_per_atom": 127, "magnetic_order": "none"}, "notes_on_the_results": {"notes": ["The plasma frequency is 3.31 eV in the ab plane and 3.80 along c, with a root mean square of 3.48. On their own k-mesh, these sums have 0.25 states per eV and atom at the Fermi level.", "The resistivity times λ is 37.1 × 10⁻¹⁶ Ω m² in the ab plane and 22.1 along c, with a harmonic mean of 30.2."]}, "run_times": {"this_property": ["r²SCAN+rVV10 single point with band energies, 7 runs (10 atoms, 160 k-points): from 7 s (bands at 36 k-points) to 15 s (bands at 512 k-points) on 16 vCPUs (AMD EPYC), summing to 76 s.", "BoltzTraP2, band interpolation and Boltzmann transport, 4 runs (10 atoms, 7 bands): from 5 s (36 irreducible k-points) to 8 s (512 irreducible k-points) on 4 vCPUs (AMD EPYC), summing to 25 s.", "Together these used 22 vCPU-minutes."]}}